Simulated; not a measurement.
{"formula": "SrCu2F8", "space_group": "C2/m", "property": "large polarons", "method": {"name": "r²SCAN+rVV10, by Fröhlich's model and Feynman's solution of it, from the band masses, the Born charges and the vibrations at Γ, with the response to a field in r²SCAN", "program": "dft", "known_error": "In our tests on six simple semiconductors and halides, the electrons' coupling lay within 20% of the value that follows from measurements in five (listed by Devreese, arXiv:cond-mat/0004497) and was half of it in CuCl (whose measured phonon we took from memory), and holes, edges of d or f bands and compounds of Pb, Bi or Po weren't tested."}, "notes": ["Masses are in electron masses, at the polar phonons' energy from each band edge, and α is the Fröhlich coupling. The model leaves out short-range forces, which can trap a carrier whatever its α.", "Here k is in the reciprocal vectors of the cell that is given.", "The remaining notes are on the crystal's structure and ground state.", "In our tests on oxides and fluorides of Cu or Ag that is beyond divalent, the gap in r²SCAN+rVV10 was typically 45 to 65% narrower than HSE06's, which may itself be too wide."], "caution": "Some of these results are doubtful; see the notes after them.", "values": {"electron_frohlich_coupling": 7.24, "electron_polaron_binding_meV": null, "electron_polaron_mass_m_e": null, "hole_frohlich_coupling": null, "hole_polaron_binding_meV": null, "hole_polaron_mass_m_e": null, "mean_longitudinal_polar_phonon_meV": 32}, "structure": {"cell": {"a": 8.623, "b": 7.346, "c": 4.858, "beta": 101.37}, "sites": [["Sr", "2a", 0, 0, 0], ["Cu", "4i", 0.3801, 0, 0.72], ["F", "4i", 0.1725, 0, 0.6654], ["F", "4i", 0.4109, 0, 0.2279], ["F", "8j", 0.12, 0.262, 0.2672]], "relaxed_in": "r²SCAN+rVV10", "starting_structure": "a calculated one from the Alexandria database"}, "ground_state": {"method": "r²SCAN+rVV10", "program": "dft", "energy_above_hull_meV_per_atom": 108, "magnetic_order": "none"}, "notes_on_the_results": {"notes": ["ε∞ is 2.64 and ε₀ is 5.89, and 1/ε∞ − 1/ε₀, as a mean over directions, is 0.211. The longitudinal polar modes that screen most lie between 13 and 87 meV. One mean stands for them only roughly.", "Electrons, at the zone-boundary point k = (1, 0, 0): the conductivity mass is 2.2, and α uses ⟨√m⟩² = 2.4. Summed over the polar modes, α is 7.24, and with a mean phonon of 32 meV the length √(ħ/2mω) is 7.1 Å. The polaron is bound by 269 meV, and its mass is 60. By direction and band, the masses run from about 1.6 to 5.6 or more, so one mass stands for them only roughly. The polaron's binding and mass count as no value, since so strongly coupled a carrier may well trap itself and hop, which a large polaron's model doesn't describe.", "Holes, at the zone-boundary point k = (0, 0, 0.5): the conductivity mass is 3.1, and α uses ⟨√m⟩² = 6.5. Summed over the polar modes, α is 11.23, and with a mean phonon of 31 meV the length √(ħ/2mω) is 4.4 Å. The polaron is bound by 505 meV, and its mass is 8300. With the band's anisotropy, the coupling is taken to add to the polaron's mass as α = 19.77 would in a round band. By direction and band, the masses run from about 1.3 to 36 or more, so one mass stands for them only roughly. The polaron's binding and mass are unsure, since so strongly coupled a carrier may well trap itself and hop, which a large polaron's model doesn't describe. None of these numbers for the holes counts as a value, since in r²SCAN+rVV10 another valley at the zone-boundary point k = (1, 0, −0.5), or a flat stretch of the band, lies within 0.05 eV of their edge, and the model leaves that out.", "With so narrow a calculated gap, ε∞ and a light band's mass can be far off, and the polarons' values with them.", "The remaining notes are on the crystal's structure and ground state.", "Another structure of this formula, one from Alexandria in space group C2, lies 41 meV per atom below the crystal."]}, "run_times": {"this_property": ["r²SCAN+rVV10 finite-difference Γ-point phonons with their ground state (11 atoms, 180 k-points): 2.7 min on 16 vCPUs (Intel Xeon).", "r²SCAN DFPT permittivity and Born charges with their ground state (11 atoms, 180 k-points, further k-points of its own for the field's response): 33 s on 16 vCPUs (Intel Xeon).", "r²SCAN+rVV10 single point with band energies, 2 runs (11 atoms, 60 k-points, bands at 98 k-points): 5 s each on 16 vCPUs (Intel Xeon).", "r²SCAN+rVV10 single point with band energies, 6 runs (11 atoms, 60 k-points): from 8 s (bands at 8 k-points) to 34 s (bands at 15 k-points) on 4 vCPUs (Intel Xeon), summing to 2.1 min.", "Together these used 63 vCPU-minutes."]}}